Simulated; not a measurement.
{"formula": "Ni2HfAl", "space_group": "Fm-3m", "property": "cell", "units": {"volume": "Å³ per atom", "a": "Å"}, "notes": ["A calculated cell leaves out zero-point and thermal expansion, unless its method names them.", "The starting structure is a calculated one from the Materials Project, with 4 atoms in the primitive cell.", "Each ground state has the lowest of a few collinear magnetic orders, which needn't be the real crystal's.", "A method without structure_from relaxed the crystal itself. Its time sums all of its runs on this crystal, with any search of magnetic orders. A method with structure_from starts from that ground state, whose runs its time leaves out, and so does one with relaxed_again_from, which then relaxes the crystal by its own method. Runs on elements and free atoms, which many crystals share, are mostly left out too. Machines differ, so like runs' times can differ severalfold. K-points are counted before symmetry."], "calculated": {"learned potentials": [{"method": "MACE-MPA-0 (a learned potential that was trained on PBE), at its own relaxed structure and not DFT's", "program": "UPET 0.3.1; MACE 0.3.16; ASE 3.30", "calculation": "a look by learned potentials", "values": {"volume": 14.08}, "vCPU_hours": 0.74, "longest_run": "The learned potentials MACE-MPA-0, PET-MAD, PET-OMat and PET-OMATPES, relaxation in each (29 atoms): 50 s on 4 vCPUs (AMD EPYC)", "time_is_shared_with": ["PET-OMATPES", "PET-OMat"]}, {"method": "PET-OMat (a learned potential that was trained on PBE), at its own relaxed structure and not DFT's", "program": "UPET 0.3.1; MACE 0.3.16; ASE 3.30", "calculation": "a look by learned potentials", "values": {"volume": 13.99}, "vCPU_hours": 0.74, "longest_run": "The learned potentials MACE-MPA-0, PET-MAD, PET-OMat and PET-OMATPES, relaxation in each (29 atoms): 50 s on 4 vCPUs (AMD EPYC)", "time_is_shared_with": ["PET-OMATPES", "MACE-MPA-0"]}, {"method": "PET-OMATPES (a learned potential that was trained on r²SCAN), at its own relaxed structure and not DFT's", "program": "UPET 0.3.1; MACE 0.3.16; ASE 3.30", "calculation": "a look by learned potentials", "values": {"volume": 13.71}, "vCPU_hours": 0.74, "longest_run": "The learned potentials MACE-MPA-0, PET-MAD, PET-OMat and PET-OMATPES, relaxation in each (29 atoms): 50 s on 4 vCPUs (AMD EPYC)", "time_is_shared_with": ["PET-OMat", "MACE-MPA-0"]}], "the local density approximation": [{"method": "LDA", "program": "our DFT code", "values": {"volume": 13.24, "a": 5.962}, "magnetic_order": "none", "vCPU_hours": 0.092, "longest_run": "Our DFT code, LDA single point (8 atoms, 432 k-points, spin-polarised, light settings): 8 s on 4 vCPUs (AMD EPYC)"}], "GGAs": [{"method": "AM05", "program": "VASP 6.6.1", "values": {"volume": 13.62, "a": 6.018}, "magnetic_order": "none"}, {"method": "BLYP", "program": "our DFT code", "values": {"volume": 14.65, "a": 6.166}, "magnetic_order": "none", "vCPU_hours": 0.088, "longest_run": "Our DFT code, BLYP relaxation (4 atoms, 15×15×15 k-mesh, 4 steps): 7 s on 4 vCPUs (AMD EPYC)"}, {"method": "PBE", "program": "VASP 6.6.1", "values": {"volume": 14.15, "a": 6.095}, "magnetic_order": "none"}, {"method": "PBE", "program": "our DFT code", "values": {"volume": 14.16, "a": 6.097}, "magnetic_order": "none", "vCPU_hours": 0.088, "longest_run": "Our DFT code, PBE relaxation (4 atoms, 16×16×16 k-mesh, 4 steps): 7 s on 4 vCPUs (AMD EPYC)"}, {"method": "PBEsol", "program": "our DFT code", "values": {"volume": 13.65, "a": 6.023}, "magnetic_order": "none", "vCPU_hours": 0.083, "longest_run": "Our DFT code, PBEsol relaxation (4 atoms, 16×16×16 k-mesh, 4 steps): 7 s on 4 vCPUs (AMD EPYC)"}, {"method": "PBEsol", "program": "VASP 6.6.1", "values": {"volume": 13.64, "a": 6.02}, "magnetic_order": "none"}, {"method": "revPBE", "program": "our DFT code", "values": {"volume": 14.41, "a": 6.132}, "magnetic_order": "none", "vCPU_hours": 0.087, "longest_run": "Our DFT code, revPBE relaxation (4 atoms, 15×15×15 k-mesh, 4 steps): 7 s on 4 vCPUs (AMD EPYC)"}, {"method": "RPBE", "program": "our DFT code", "values": {"volume": 14.5, "a": 6.145}, "magnetic_order": "none", "vCPU_hours": 0.09, "longest_run": "Our DFT code, RPBE relaxation (4 atoms, 15×15×15 k-mesh, 4 steps): 7 s on 4 vCPUs (AMD EPYC)"}], "GGAs with dispersion forces": [{"method": "BEEF-vdW", "program": "VASP 6.6.1", "values": {"volume": 14.25, "a": 6.11}, "magnetic_order": "none"}, {"method": "optB86b-vdW", "program": "VASP 6.6.1", "values": {"volume": 13.85, "a": 6.052}, "magnetic_order": "none"}, {"method": "optB88-vdW", "program": "VASP 6.6.1", "values": {"volume": 14.03, "a": 6.078}, "magnetic_order": "none"}, {"method": "PBE+D3", "program": "our DFT code", "values": {"volume": 13.72, "a": 6.032}, "magnetic_order": "none", "vCPU_hours": 0.098, "longest_run": "Our DFT code, PBE+D3 relaxation (4 atoms, 16×16×16 k-mesh, 4 steps): 8 s on 4 vCPUs (AMD EPYC)"}, {"method": "rev-vdW-DF2", "program": "VASP 6.6.1", "values": {"volume": 13.89, "a": 6.057}, "magnetic_order": "none"}, {"method": "revPBE+D3", "program": "our DFT code", "values": {"volume": 13.56, "a": 6.009}, "magnetic_order": "none", "vCPU_hours": 0.1, "longest_run": "Our DFT code, revPBE+D3 single point (8 atoms, 432 k-points, spin-polarised, light settings): 8 s on 4 vCPUs (AMD EPYC)"}, {"method": "rVV10", "program": "VASP 6.6.1", "values": {"volume": 14.29, "a": 6.115}, "magnetic_order": "none"}, {"method": "vdW-DF-cx", "program": "VASP 6.6.1", "values": {"volume": 13.72, "a": 6.032}, "magnetic_order": "none"}, {"method": "vdW-DF2", "program": "VASP 6.6.1", "values": {"volume": 14.91, "a": 6.202}, "magnetic_order": "none"}, {"method": "vdW-DF3-opt2", "program": "VASP 6.6.1", "values": {"volume": 13.84, "a": 6.05}, "magnetic_order": "none"}], "meta-GGAs": [{"method": "LAK", "program": "VASP 6.6.1", "values": {"volume": 14.33, "a": 6.121}, "magnetic_order": "antiferromagnetic"}, {"method": "MS2", "program": "VASP 6.6.1", "values": {"volume": 13.61, "a": 6.016}, "magnetic_order": "none"}, {"method": "OFR2", "program": "VASP 6.6.1", "values": {"volume": 13.64, "a": 6.021}, "magnetic_order": "none"}, {"method": "revTPSS", "program": "VASP 6.6.1", "values": {"volume": 13.62, "a": 6.017}, "magnetic_order": "none"}, {"method": "r²SCAN", "program": "our DFT code", "values": {"volume": 13.79, "a": 6.042}, "magnetic_order": "none", "vCPU_hours": 0.14, "longest_run": "Our DFT code, r²SCAN single point (8 atoms, 256 k-points, spin-polarised, light settings): 17 s on 4 vCPUs (AMD EPYC 7R43)"}, {"method": "r²SCAN", "program": "VASP 6.6.1", "values": {"volume": 13.73, "a": 6.034}, "magnetic_order": "none"}, {"method": "r²SCAN", "program": "ABINIT 10.8.3", "values": {"volume": 13.8, "a": 6.044}, "magnetic_order": "none"}, {"method": "r²SCAN+D3", "program": "our DFT code", "values": {"volume": 13.59, "a": 6.014}, "magnetic_order": "none", "vCPU_hours": 0.11, "longest_run": "Our DFT code, r²SCAN+D3 relaxation (4 atoms, 16×16×16 k-mesh, 4 steps): 9 s on 4 vCPUs (AMD EPYC)"}, {"method": "r²SCAN+D4", "program": "our DFT code", "values": {"volume": 13.7, "a": 6.03}, "magnetic_order": "none", "vCPU_hours": 0.11, "longest_run": "Our DFT code, r²SCAN+D4 relaxation (4 atoms, 16×16×16 k-mesh, 4 steps): 10 s on 4 vCPUs (AMD EPYC)"}, {"method": "r²SCAN+rVV10", "program": "our DFT code", "values": {"volume": 13.67, "a": 6.025}, "magnetic_order": "none", "vCPU_hours": 0.14, "longest_run": "Our DFT code, r²SCAN+rVV10 single point (8 atoms, 256 k-points, spin-polarised, light settings): 9 s on 4 vCPUs (AMD EPYC)"}, {"method": "r²SCAN-L", "program": "VASP 6.6.1", "caution": "Some of these results are doubtful; see the notes after them.", "values": {"volume": 13.92, "a": 6.062}, "magnetic_order": "none", "notes_on_the_results": {"notes": ["No lower state came from starting with parallel or opposed spins. But a rougher run with a net moment of 1 μB held in the primitive cell lay 10.6 meV per atom lower, so a state with moments probably lies lower."]}}], "hybrid functionals": [{"method": "B3LYP", "program": "our DFT code", "values": {"volume": 14.27, "a": 6.112}, "magnetic_order": "none", "vCPU_hours": 1.4, "longest_run": "Our DFT code, B3LYP relaxation (4 atoms, 432 k-points, 4 steps): 98 s on 16 vCPUs (AMD EPYC)"}, {"method": "HSE06", "program": "our DFT code", "values": {"volume": 13.87, "a": 6.054}, "magnetic_order": "ferromagnetic", "vCPU_hours": 3.3, "longest_run": "Our DFT code, HSE06 single point (4 atoms, 432 k-points, spin-polarised): 4.6 min on 16 vCPUs (Intel Xeon)"}, {"method": "HSE06+D3", "program": "our DFT code", "values": {"volume": 13.29, "a": 5.969}, "magnetic_order": "ferromagnetic", "vCPU_hours": 2.2, "longest_run": "Our DFT code, HSE06+D3 relaxation (4 atoms, 432 k-points, spin-polarised, 4 steps): 2.4 min on 16 vCPUs (AMD EPYC)"}, {"method": "HSEsol", "program": "our DFT code", "values": {"volume": 13.52, "a": 6.003}, "magnetic_order": "ferromagnetic", "vCPU_hours": 3.7, "longest_run": "Our DFT code, HSEsol relaxation (4 atoms, 432 k-points, spin-polarised, 4 steps): 8.3 min on 16 vCPUs (Intel Xeon)"}, {"method": "PBE0", "program": "our DFT code", "values": {"volume": 13.86, "a": 6.053}, "magnetic_order": "none", "vCPU_hours": 1.8, "longest_run": "Our DFT code, PBE0 single point (4 atoms, 432 k-points, spin-polarised): 3.7 min on 16 vCPUs (Intel Xeon)"}, {"method": "r²SCAN0", "program": "our DFT code", "values": {"volume": 13.65, "a": 6.021}, "magnetic_order": "none", "vCPU_hours": 1.5, "longest_run": "Our DFT code, r²SCAN0 single point (4 atoms, 432 k-points, spin-polarised): 2.1 min on 16 vCPUs (AMD EPYC)"}, {"method": "r²SCANh", "program": "our DFT code", "values": {"volume": 13.72, "a": 6.033}, "magnetic_order": "none", "vCPU_hours": 1.5, "longest_run": "Our DFT code, r²SCANh relaxation (4 atoms, 432 k-points, 4 steps): 2.4 min on 16 vCPUs (AMD EPYC)"}]}, "without_a_value": [{"methods": ["PBE+U in our DFT code"], "why": "Our set-up doesn't run it: PBE+U's Hubbard U and elements' energies were fitted to oxides, and don't hold in an alloy."}, {"methods": ["SCAN in VASP"], "why": "Our set-up doesn't run it."}]}